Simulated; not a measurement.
{"formula": "La2Mg4RhIr", "space_group": "Amm2", "property": "optical response and colour of a metal", "method": {"name": "r²SCAN", "program": "dft", "known_error": "In our tests on 21 metals, its reflectance near 633 nm missed the measured one by 4 percentage points in the median, but by 19 to 28 in copper, TiN and AuAl₂, and in an earlier test by 38 in VN."}, "notes": ["The spectrum is that of independent particles, without local fields or spin–orbit coupling. The free electrons' damping isn't calculated, but taken as 0.1 eV. The transitions between bands are smeared by 0.1 eV, and their lifetimes, which would smooth peaks and dips, are left out.", "A reflectance is a flat surface's at normal incidence, and the colour is that of its mirror reflection in daylight. They and ε are means over polarisations. The film is free-standing and has that mean ε, and the sunlight is AM1.5G. The sphere is far smaller than the wavelength, and a value for a range is a mean over photon energy.", "r²SCAN misplaces the f levels of La, so the transitions from or to them are unreliable.", "The lowest plasmon is taken as the first energy at which ε₁ rises through zero with an ε₂ under 2, or under 5 if that zero is sharp. The strongest peak of energy loss can lie far higher. Over 8 eV ε₁ often grazes zero, so the plasmon can be many eV wide, and another zero could have counted. Its energy hasn't been tested against measurement."], "structure": {"cell": {"a": 8.328, "b": 4.288, "c": 10.283}, "sites": [["La", "2a", 0, 0, 0], ["La", "2b", 0.5, 0, 0.1169], ["Mg", "4c", 0.1947, 0, 0.7148], ["Mg", "4c", 0.3063, 0, 0.3966], ["Rh", "2a", 0, 0, 0.2681], ["Ir", "2b", 0.5, 0, 0.8313]], "relaxed_in": "r²SCAN", "starting_structure": "a calculated one from the Open Quantum Materials Database"}, "values": {"unscreened_plasma_energy_of_free_electrons_eV": 3.14, "least_unscreened_plasma_energy_over_polarisations_eV": 2.19, "polarisation_of_plasmon_and_onset": "along b", "lowest_plasmon_eV": 11.76, "interband_onset_eV": null, "reflectance_percent": {"450 nm": 52, "550 nm": 53, "633 nm": 51, "650 nm": 51}, "permittivity_at_633_nm": {"ε1": 1.8, "ε2": 18}, "interband_ε2": {"0.5 eV": 60, "0.75 eV": 38, "1 eV": 24, "1.25 eV": 21, "1.5 eV": 22, "2 eV": 18, "3 eV": 14, "5 eV": 5.1}, "colour_CIELAB": {"L*": 78, "a*": -1, "b*": 1, "C*": 1}, "sunlight_absorbed_by_an_opaque_piece_percent": 43, "daylight_through_a_10_nm_film_percent": 25, "width_of_hyperbolic_range_eV": 0.0, "absorption_of_a_small_sphere_in_water_um2_per_um3": {"400 to 700 nm": 17, "700 to 1350 nm": 6.3}, "mean_interband_ε2_from_800_to_2500_nm": 31}, "ground_state": {"method": "r²SCAN", "program": "dft", "energy_above_hull_meV_per_atom": 5, "magnetic_order": "none"}, "notes_on_the_results": {"notes": ["The free electrons' plasma energy is 3.14 eV (3.2 along a, 3.8 along b and 2.2 along c). The plasmon is given for light polarised along b, where the crystal conducts best. With the transitions between bands, the lowest plasmon lies at 11.76 eV, where that polarisation's ε₁ rises through zero and ε₂, with the free electrons' part, is 0.85.", "For light polarised along b, the ε₂ of the transitions between bands is already over 1 at 0.3 eV, the lowest energy that is looked at, so no onset is given. A clear window, in which it stays under 1 just above the plasmon, is looked for only where the plasmon lies under 5 eV.", "At 633 nm, by axis, ε is −0.28 + 15i along a, −2.2 + 17i along b and 7.8 + 23i along c. Depending on the polarisation, it reflects 49% along a, 54% along b and 52% along c, a contrast of 5 points.", "The absorption of a small sphere of it in water has no strong, clear peak between 0.5 and 5 eV, but rises to 105 μm² per μm³ by 5 eV. The sphere's plasmon needs ε₁ near −3.5 and a small ε₂.", "From 0.79 eV to 2.48 eV, ε₁ is negative for one polarisation and positive for another, and that is the widest of several such stretches. But to count as hyperbolic it has to be larger in size than ε₂ in both, and no such range is 0.05 eV wide. Within that stretch it comes nearest at 1.17 eV, where ε is −8.9 + 21i along a, −5.6 + 20i along b and 9.9 + 24i along c."]}, "run_times": {"this_property": ["r²SCAN single point with independent-particle optics (8 atoms, 400 k-points, 200-point k-mesh for the optics, 136 bands, k·p interpolation between the k-points): 2.1 min on 4 vCPUs (AMD EPYC)."]}}